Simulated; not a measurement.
{"formula": "Rb3NaIr2O9", "space_group": "P6_3/mmc", "property": "Mössbauer parameters", "of": {"nucleus": "193Ir"}, "method": {"name": "r²SCAN", "program": "dft", "known_error": "These runs use the DFT code's usual PAW data, as the ground state did."}, "notes": ["The hyperfine field rests on the calculated magnetic order, leaves out its orbital and dipolar parts, which can be as large, and isn't given as a value. It has hardly been tested at this nucleus, and may be several times off.", "Spin–orbit coupling is left out, which can move the gradients at and beside Ir. In our tests it moved some heavy elements' by next to nothing, and Bi's in Bi₂Se₃ by over half.", "The gradients are those of the magnetic state, whose order, uneven filling of the orbitals or slight distortion can give a site a gradient or an asymmetry that the structure's symmetry forbids.", "The gradient at Ir depends on how its open d shell is filled, which spin–orbit coupling, left out here, can change. In our tests on four salts of Fe with nearly degenerate d orbitals, the splittings were mostly 1.6 to 3 times too large.", "The remaining notes are on the crystal's structure and ground state.", "Without a U, r²SCAN can turn an insulating oxide or halide with moments into a metal.", "The magnetic orders were compared without spin–orbit coupling, which is strong on Ir, and can change which is lowest.", "r²SCAN can give a metal moments that are too large, or that the real one lacks, and can choose the wrong order."], "caution": "The crystal's structure or ground state is in some doubt; see the notes after the results.", "structure": {"cell": {"a": 6.113, "c": 14.455}, "sites": [["Rb", "2b", 0, 0, 0.25], ["Rb", "4f", "1/3", "2/3", 0.0992], ["Na", "2a", 0, 0, 0], ["Ir", "4f", "1/3", "2/3", 0.6518], ["O", "6h", 0.5326, 0.0652, 0.25], ["O", "12k", 0.1841, 0.3682, 0.5903]], "relaxed_in": "r²SCAN", "starting_structure": "a guess, made by putting other elements into another crystal's structure, and relaxing or resizing it with learned potentials"}, "values": {"sites": {"Ir": {"isomer_shift_mm_per_s": 1.69, "quadrupole_splitting_mm_per_s": -0.72, "Vzz_1e21_V_per_m2": -4.66, "asymmetry": 0, "Vzz_axis": "along c", "contact_hyperfine_field_T": null}}}, "ground_state": {"method": "r²SCAN", "program": "dft", "energy_above_hull_meV_per_atom": 0, "magnetic_order": "antiferromagnetic"}, "notes_on_the_results": {"notes": ["The parameters are for atoms at rest. Velocities are for the γ ray of 73 keV. The splitting has the sign of eQVzz, for the ground level's tabulated quadrupole moment Q of +751 mb (Stone, IAEA, INDC(NDS)-0833, 2021).", "At Ir the calculation gives a contact hyperfine field of size 59.5 T.", "By Löwdin's projections in the DFT code, Ir's d orbitals hold 6.50 electrons, and dxy + dx²−y² − (dxz + dyz)/2 − dz² is −0.06, with z along the axis of Vzz. These counts move charge from anions to cations, so they compare only between sites with like neighbours, and to about 0.03 electron. A positive imbalance makes Vzz more positive, but uneven p orbitals, which aren't counted, often outweigh it.", "The isomer shift is against Ir metal, from the density at the nucleus by a straight line that is fitted to the measured shifts of 7 sites. So few sites make the known error itself unsure, and five of them are complex ions, which we calculated in salts of our own choice.", "The remaining notes are on the crystal's structure and ground state.", "The Ir ions lie on a symmetry axis and, by a rough count from the net moment, may have their d level partly filled. Uniform strains that split it led to no clearly lower state, but no run started from a Jahn–Teller distortion that alternates from ion to ion. So r²SCAN could have missed a gap that needs such a distortion, or an order of the orbitals or charges.", "The ground state's Fermi level lies about 0.1 eV above a gap of about 0.3 eV, with 2 electrons between them for every 30 atoms."]}, "run_times": {"this_property": ["r²SCAN single point with electric field gradients (30 atoms, 324 k-points, spin-polarised): 8.5 min on 4 vCPUs (Intel Xeon).", "r²SCAN single point with electric field gradients on a coarser k-mesh as a check (30 atoms, 147 k-points, spin-polarised): 96 s on 4 vCPUs (Intel Xeon).", "r²SCAN single point (30 atoms, 256 k-points, spin-polarised): 73 s on 16 vCPUs (AMD EPYC).", "Together these used 60 vCPU-minutes."]}}